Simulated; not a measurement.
{"formula": "Na2TlSnBr6", "space_group": "R3", "property": "effective masses", "method": {"name": "r²SCAN+rVV10 without spin–orbit coupling or phonons, as the bare bands' conductivity masses, averaged over each edge's carriers at 300 K", "program": "The DFT code and BoltzTraP2 26.3.1"}, "notes": ["A carrier's mass is the harmonic mean over directions.", "The distance to the next band is the least at one k-point, among the states within 0.1 eV of the edge.", "The masses are averaged over magnetic domains.", "Spin–orbit coupling on its heavy atoms can change the masses markedly.", "The moments are held in their order, which a real crystal may have lost at 300 K. Another order, even of nearly the same energy, can halve or double a heavy mass.", "The remaining notes are on the crystal's structure and ground state.", "r²SCAN+rVV10 can choose the wrong magnetic order, or give one to a crystal that really has none."], "caution": "Some of these results are doubtful; see the notes after them.", "values": {"electron_mass_mₑ": 8.5, "electron_masses_by_direction_mₑ": {"in the ab plane": 7.3, "along c": 12}, "electron_density_of_states_mass_mₑ": 7.2, "effective_density_of_conduction_states_at_300_K_per_cm3": 4.8e+20, "distance_to_the_next_conduction_band_of_its_spin_eV": 2.93, "hole_mass_mₑ": 3.2, "hole_masses_by_direction_mₑ": {"in the ab plane": 2.8, "along c": 4.5}, "hole_density_of_states_mass_mₑ": 2.5, "effective_density_of_valence_states_at_300_K_per_cm3": 1e+20, "distance_to_the_next_valence_band_of_its_spin_eV": 1.03}, "structure": {"cell": {"a": 7.395, "c": 20.386}, "sites": [["Na", "3a", 0, 0, 0], ["Na", "3a", 0, 0, 0.4834], ["Tl", "3a", 0, 0, 0.1892], ["Sn", "3a", 0, 0, 0.6732], ["Br", "9b", 0.011, 0.6595, 0.4139], ["Br", "9b", 0.0451, 0.3132, 0.5876]], "relaxed_in": "r²SCAN+rVV10", "starting_structure": "a calculated one from the Alexandria database"}, "ground_state": {"method": "r²SCAN+rVV10", "program": "dft", "energy_above_hull_meV_per_atom": 88, "magnetic_order": "antiferromagnetic"}, "notes_on_the_results": {"notes": ["The gap of these bands, 0.20 eV, is well under HSE06's, 0.62, so their edges may be other states than the real ones, or have other shapes.", "The magnetic cell is twice as large as the crystal's primitive cell. That folds the bands, so the next band can be the same one, brought from another wavevector.", "The remaining notes are on the crystal's structure and ground state.", "In r²SCAN+rVV10, a gap as narrow as this crystal's is often half the real one, or less."], "on_the_method": {"known_error": "We have no test on magnets or on bands as narrow as its electrons' and holes', whose masses depend strongly on the functional, and whose real carriers often hop as small polarons."}}, "run_times": {"this_property": ["r²SCAN+rVV10 single point with band energies, 5 runs (20 atoms, 200 k-points, spin-polarised): from 2.0 min (bands at 46 k-points) to 5.9 min (bands at 320 k-points) on 16 vCPUs (Intel Xeon), summing to 21 min.", "BoltzTraP2, band interpolation and Boltzmann transport (20 atoms, 4 bands, 447 irreducible k-points): 4 s on 4 vCPUs (AMD EPYC).", "Together these used 5.7 vCPU-hours."]}}